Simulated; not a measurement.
{"material": "amorphous SiO₂/largely crystalline HfO₂ with an oxide layer of 75% Ge and 25% Mg", "family": "dipole layers between amorphous silica and largely crystalline hafnia", "design": {"dopant": "Mg", "codopant": "Ge", "share": 75}, "added_cations_1e14_per_cm2": {"Ge": 5.44, "Mg": 1.81}, "method": "Learned potentials made this structure. NEP89 quenched the two films, and PET-MAD relaxed them, and then, with every mass set to 25 u, melted the middle of the stack at 5000 K, held it at 3200 K for 4.5 ps, cooled it to 1400 K in 9 ps and then to 100 K, and relaxed it. r²SCAN at 500 eV (PAW, Γ point, dipole correction) then relaxed it for up to 12 steps, towards 0.12 eV/Å. Atoms tagged 0 stayed where the potentials put them, and those tagged 2 moved as one body. The undoped stacks' and crystalline oxides' values were calculated beforehand in the DFT code, with the same PAW files. A threshold shift is the vacuum step of a blank, which is the same stack with a layer of HfO₂, less this stack's.", "check_against_measurements": "This method missed its check: for six elements, differences between mean shifts were 0.32 V off, where 0.25 was allowed and predicting no change gives 0.44. That supports a large change's direction, and not its size. The other quantities are unchecked. No measured shift was compared for Ge.", "limits": "There is no silicon channel, gate metal or fixed charge, and the layer was put at the interface by hand. The potentials have no explicit long-range electrostatics. PET-MAD's energies favour large dipoles more than r²SCAN's do, so it probably exaggerates differences between layers. The slab's free faces can set its gap. The melt's height is fixed by an assumed volume for each oxide, which the added thickness mostly repeats.", "note": "This is one small glass. Its step scatters from glass to glass by 0.6 to 1.2 V, depending on the layer, so only the mean of many is a prediction. A state's shares are as the DFT code divides it among the atoms, and another division would give other shares.", "zero_of_the_shifts": "The blank only adds HfO₂ to HfO₂, which should shift nothing, yet its vacuum step lies 0.26 ± 0.05 V from that of the stack with no layer, for an unknown cause. So the zero of these shifts is unsure by about that much, and those from the blank were mostly more negative than the measured ones. This layer's mean shift is negative from the blank and positive from the stack with no layer, so the calculation doesn't show which way it moves a threshold.", "threshold_shift_of_all_cells_V": {"mean": -0.193, "standard_error": 0.07, "cells": 127, "mean_from_the_stack_with_no_layer": 0.063}, "r2SCAN": {"vacuum_step_hafnia_less_silica_eV": -1.262, "slab_gap_eV": 3.515, "highest_filled_state_shares": {"O": 0.94, "Si": 0.01, "Hf": 0.02, "Ge": 0.03, "Mg": 0.01}, "lowest_empty_state_shares": {"O": 0.53, "Si": 0.03, "Hf": 0.15, "Ge": 0.27, "Mg": 0.01}, "threshold_shift_V": -0.365, "largest_force_left_eV_per_angstrom": 0.103, "dopants": {"Ge": {"effective_coordination_number": 3.95, "oxygen_bond_angstrom": 1.751, "share_of_its_oxygens_on_Si": 0.61, "share_of_its_oxygens_on_Hf": 0.3}, "Mg": {"effective_coordination_number": 4.62, "oxygen_bond_angstrom": 2.057, "share_of_its_oxygens_on_Si": 0.4, "share_of_its_oxygens_on_Hf": 0.6}}, "Si_O_Si_bridges": 38, "oxygens_on_one_Si": 20, "O_O_bonds": 0}, "structure_from_the_learned_potentials": {"cell_angstrom": [10.5, 10.5, 29.0], "elements": "O O O Si O Si Si Si O O O O O O Si O Si Si O O O O O O Si O Si O O Si Si Si O Si O O O Si Si O O O O O O O O Si O O O Si O Si O O O O O O Si O Si O Si O Si O Si O Si O O O O O O O Hf O O O O O O Hf Hf Hf O Hf O Hf O O Hf O O O O O O O O O O Hf O O Hf O O O O Hf O Hf Hf O O O O Hf O Hf O O Hf O O O Hf Hf O O Hf Hf Hf Hf O Hf Hf O O Hf O O Ge Ge Ge Mg O O O O Ge O O O O O Mg O Ge Ge O O", "tags": "1010001111111110011110001100010101011111001110111010111000000010011100001121121121221222111112221212112112221122111122222121122111112122222122211111111111111111111111", "positions_angstrom": [[5.86, 1.586, 13.441], [4.009, 0.845, 5.872], [1.472, 1.704, 11.985], [4.506, 9.771, 5.987], [3.148, 3.468, 6.34], [2.521, 4.906, 6.936], [3.505, 4.962, 9.888], [9.166, 2.981, 9.37], [8.696, 5.018, 12.583], [0.829, 4.26, 12.741], [0.776, 5.421, 15.076], [10.276, 9.506, 12.287], [3.974, 7.964, 13.62], [9.908, 7.39, 16.343], [7.994, 3.605, 12.126], [4.399, 2.02, 8.232], [7.486, 9.611, 6.179], [4.85, 1.148, 9.621], [5.597, 8.223, 11.64], [3.552, 1.144, 10.618], [7.798, 10.402, 12.372], [7.993, 0.663, 6.037], [10.472, 0.589, 6.422], [8.596, 8.468, 5.764], [7.394, 1.086, 13.445], [4.692, 3.964, 10.252], [9.773, 7.464, 6.32], [3.448, 8.718, 5.276], [9.188, 4.302, 8.45], [2.692, 0.653, 11.921], [3.411, 1.947, 6.935], [5.521, 8.037, 13.267], [0.634, 7.739, 5.431], [1.659, 4.472, 14.106], [2.069, 1.305, 7.593], [2.286, 9.635, 11.554], [1.45, 7.598, 13.007], [8.753, 9.232, 11.804], [2.612, 7.235, 14.068], [8.119, 3.305, 10.552], [2.666, 6.396, 6.228], [0.243, 10.16, 8.818], [8.818, 8.983, 10.164], [2.113, 4.425, 10.45], [6.43, 4.014, 12.456], [9.349, 5.873, 6.247], [5.569, 10.168, 9.621], [1.064, 8.637, 11.815], [0.672, 7.96, 10.37], [8.902, 1.745, 8.316], [5.952, 1.841, 10.612], [9.834, 4.478, 6.961], [3.987, 6.367, 10.617], [10.381, 5.862, 16.31], [0.063, 2.765, 10.117], [1.863, 9.152, 7.116], [10.144, 7.732, 7.897], [6.03, 9.548, 5.406], [9.42, 3.087, 6.156], [0.948, 4.583, 7.11], [9.185, 1.55, 6.715], [3.348, 5.159, 8.293], [5.463, 7.025, 10.501], [7.209, 9.273, 7.742], [2.166, 7.961, 6.002], [6.769, 6.102, 10.794], [10.188, 8.682, 9.264], [6.165, 6.497, 13.5], [1.078, 0.036, 7.478], [4.611, 9.432, 7.585], [5.838, 8.989, 8.54], [5.655, 7.423, 8.928], [3.386, 6.14, 17.667], [6.095, 5.403, 17.817], [1.678, 4.209, 23.672], [5.473, 2.461, 18.039], [8.452, 2.252, 17.678], [4.117, 0.7, 23.721], [9.784, 0.54, 18.554], [2.234, 3.14, 14.78], [1.713, 2.462, 21.715], [8.162, 0.812, 19.808], [1.677, 0.709, 23.668], [6.93, 7.703, 23.672], [0.543, 0.799, 20.123], [5.554, 4.203, 22.198], [0.306, 4.205, 22.196], [8.223, 5.952, 23.296], [0.608, 4.27, 20.064], [6.902, 2.428, 19.533], [6.218, 9.941, 17.584], [2.07, 5.94, 19.506], [5.166, 7.839, 16.199], [4.12, 4.202, 23.722], [5.554, 0.701, 22.199], [9.367, 0.705, 23.724], [3.433, 9.235, 17.848], [1.715, 9.453, 21.714], [10.134, 0.534, 16.572], [9.37, 4.204, 23.722], [0.704, 9.441, 18.297], [0.592, 7.559, 20.027], [9.686, 2.456, 21.906], [2.387, 7.7, 15.61], [8.756, 6.297, 18.969], [8.221, 9.452, 23.297], [9.691, 9.457, 21.908], [4.438, 2.452, 21.908], [6.92, 9.582, 19.562], [3.053, 4.062, 19.078], [6.964, 5.954, 21.713], [9.689, 5.954, 21.903], [3.094, 7.593, 19.863], [4.587, 4.276, 17.521], [6.182, 7.719, 19.959], [9.682, 4.153, 18.451], [8.22, 2.454, 23.299], [4.439, 9.451, 21.906], [6.966, 9.448, 21.715], [6.929, 4.206, 23.669], [1.679, 7.702, 23.666], [4.066, 2.006, 14.658], [1.715, 5.95, 21.71], [9.956, 7.767, 18.307], [8.346, 7.823, 12.519], [4.44, 5.951, 21.906], [0.303, 0.707, 22.199], [5.621, 0.63, 19.95], [2.996, 0.785, 19.374], [5.73, 4.149, 20.131], [2.15, 9.322, 19.632], [1.874, 2.492, 19.633], [9.371, 7.702, 23.718], [8.642, 9.219, 18.576], [0.306, 7.703, 22.194], [5.558, 7.701, 22.199], [2.97, 5.951, 23.294], [2.969, 2.453, 23.297], [4.119, 7.701, 23.722], [6.924, 5.803, 19.568], [2.971, 9.45, 23.296], [6.963, 2.452, 21.716], [6.926, 0.702, 23.669], [4.38, 0.727, 17.848], [4.004, 3.312, 12.901], [0.536, 2.537, 18.131], [5.187, 3.006, 11.657], [8.983, 1.745, 15.956], [5.836, 9.447, 15.886], [1.182, 2.087, 16.17], [10.095, 2.771, 15.211], [3.125, 1.838, 16.744], [9.221, 4.815, 16.655], [3.313, 0.662, 13.396], [3.577, 7.722, 16.938], [2.942, 5.607, 13.915], [4.804, 3.871, 15.567], [7.766, 0.817, 15.04], [8.38, 2.319, 12.982], [0.688, 5.804, 17.86], [4.925, 4.865, 13.882], [8.189, 3.967, 19.702], [7.571, 6.308, 12.328], [1.174, 3.274, 11.343], [4.797, 0.34, 15.771], [6.328, 9.096, 14.209]]}, "structure_after_r2SCAN": {"cell_angstrom": [10.5, 10.5, 29.0], "elements": "O O O Si O Si Si Si O O O O O O Si O Si Si O O O O O O Si O Si O O Si Si Si O Si O O O Si Si O O O O O O O O Si O O O Si O Si O O O O O O Si O Si O Si O Si O Si O Si O O O O O O O Hf O O O O O O Hf Hf Hf O Hf O Hf O O Hf O O O O O O O O O O Hf O O Hf O O O O Hf O Hf Hf O O O O Hf O Hf O O Hf O O O Hf Hf O O Hf Hf Hf Hf O Hf Hf O O Hf O O Ge Ge Ge Mg O O O O Ge O O O O O Mg O Ge Ge O O", "tags": "1010001111111110011110001100010101011111001110111010111000000010011100001121121121221222111112221212112112221122111122222121122111112122222122211111111111111111111111", "positions_angstrom": [[5.866, 1.371, 13.359], [4.009, 0.845, 5.872], [1.442, 1.479, 11.812], [4.506, 9.771, 5.987], [3.148, 3.468, 6.34], [2.521, 4.906, 6.936], [3.568, 4.913, 9.865], [9.215, 2.966, 9.345], [8.723, 4.898, 12.628], [0.868, 4.006, 12.64], [0.824, 5.117, 14.91], [10.354, 9.374, 12.24], [3.977, 7.779, 13.494], [9.846, 6.958, 16.136], [8.046, 3.485, 12.154], [4.399, 2.02, 8.232], [7.486, 9.611, 6.179], [4.885, 1.114, 9.577], [5.67, 8.133, 11.579], [3.603, 1.082, 10.582], [7.843, 10.259, 12.291], [7.993, 0.663, 6.037], [10.472, 0.589, 6.422], [8.596, 8.468, 5.764], [7.399, 0.905, 13.364], [4.81, 3.963, 10.168], [9.773, 7.464, 6.32], [3.448, 8.718, 5.276], [9.188, 4.302, 8.45], [2.712, 0.49, 11.821], [3.411, 1.947, 6.935], [5.526, 7.853, 13.171], [0.634, 7.739, 5.431], [1.751, 4.204, 13.969], [2.069, 1.305, 7.593], [2.362, 9.464, 11.432], [1.484, 7.394, 12.874], [8.824, 9.1, 11.772], [2.636, 6.998, 13.929], [8.236, 3.232, 10.585], [2.666, 6.396, 6.228], [0.243, 10.16, 8.818], [8.845, 8.901, 10.136], [2.234, 4.286, 10.454], [6.471, 3.881, 12.434], [9.349, 5.873, 6.247], [5.585, 10.136, 9.631], [1.124, 8.492, 11.732], [0.708, 7.868, 10.279], [8.902, 1.745, 8.316], [6.02, 1.818, 10.511], [9.834, 4.478, 6.961], [4.039, 6.302, 10.614], [10.356, 5.447, 16.107], [0.175, 2.724, 9.934], [1.863, 9.152, 7.116], [10.144, 7.732, 7.897], [6.03, 9.548, 5.406], [9.42, 3.087, 6.156], [0.948, 4.583, 7.11], [9.185, 1.55, 6.715], [3.348, 5.159, 8.293], [5.524, 6.936, 10.461], [7.209, 9.273, 7.742], [2.166, 7.961, 6.002], [6.843, 6.017, 10.725], [10.212, 8.662, 9.244], [6.18, 6.329, 13.391], [1.078, 0.036, 7.478], [4.611, 9.432, 7.585], [5.838, 8.989, 8.54], [5.655, 7.423, 8.928], [3.406, 5.722, 17.463], [6.131, 5.037, 17.598], [1.692, 3.736, 23.432], [5.568, 2.033, 17.813], [8.505, 1.866, 17.515], [4.131, 0.226, 23.482], [9.808, 0.073, 18.326], [2.316, 2.882, 14.666], [1.727, 1.989, 21.476], [8.193, 0.346, 19.584], [1.691, 0.236, 23.429], [6.944, 7.23, 23.433], [0.57, 0.319, 19.884], [5.569, 3.73, 21.959], [0.321, 3.732, 21.957], [8.237, 5.479, 23.057], [0.613, 3.809, 19.834], [6.97, 1.978, 19.304], [6.256, 9.581, 17.402], [2.076, 5.504, 19.29], [5.186, 7.482, 16.004], [4.134, 3.728, 23.483], [5.568, 0.228, 21.96], [9.382, 0.231, 23.485], [3.487, 8.83, 17.696], [1.729, 8.98, 21.475], [10.129, 0.101, 16.356], [9.385, 3.73, 23.482], [0.724, 8.982, 18.053], [0.6, 7.104, 19.801], [9.7, 1.983, 21.667], [2.398, 7.401, 15.481], [8.789, 5.833, 18.751], [8.235, 8.978, 23.058], [9.705, 8.984, 21.669], [4.452, 1.978, 21.669], [6.941, 9.127, 19.343], [3.068, 3.645, 18.92], [6.979, 5.481, 21.473], [9.703, 5.481, 21.663], [3.092, 7.152, 19.644], [4.635, 3.865, 17.418], [6.204, 7.265, 19.736], [9.688, 3.717, 18.241], [8.234, 1.98, 23.06], [4.454, 8.977, 21.667], [6.98, 8.975, 21.476], [6.944, 3.732, 23.429], [1.693, 7.229, 23.426], [4.145, 1.749, 14.553], [1.73, 5.477, 21.47], [9.963, 7.323, 18.088], [8.449, 7.679, 12.473], [4.454, 5.478, 21.666], [0.318, 0.234, 21.959], [5.648, 0.188, 19.728], [3.021, 0.352, 19.217], [5.736, 3.699, 19.862], [2.157, 8.894, 19.409], [1.894, 2.054, 19.394], [9.385, 7.229, 23.479], [8.651, 8.755, 18.37], [0.321, 7.23, 21.954], [5.572, 7.228, 21.96], [2.985, 5.478, 23.055], [2.984, 1.98, 23.058], [4.134, 7.228, 23.483], [6.96, 5.363, 19.346], [2.985, 8.977, 23.057], [6.977, 1.979, 21.476], [6.941, 0.229, 23.429], [4.412, 0.349, 17.717], [4.041, 3.131, 12.794], [0.559, 2.087, 17.912], [5.23, 2.958, 11.545], [9.053, 1.392, 15.793], [5.817, 9.117, 15.745], [1.266, 1.721, 15.979], [10.193, 2.371, 15.031], [3.169, 1.564, 16.685], [9.22, 4.372, 16.432], [3.279, 0.474, 13.31], [3.615, 7.322, 16.776], [2.997, 5.376, 13.774], [4.864, 3.562, 15.451], [7.754, 0.57, 14.936], [8.371, 2.172, 12.98], [0.686, 5.375, 17.634], [5.002, 4.658, 13.839], [8.217, 3.537, 19.525], [7.627, 6.192, 12.278], [1.251, 3.087, 11.224], [4.739, -0.016, 15.637], [6.366, 8.883, 14.097]]}, "run_times": ["melt and quench of 2 cells with the learned potential PET-MAD, 64 runs (166 atoms): 1,960 to 6,501 s each on 4 vCPUs (AMD EPYC, Intel Xeon).", "r²SCAN relaxation, 128 runs (166 atoms): 92 to 930 s each on 16 vCPUs (AMD EPYC, Intel Xeon).", "HSE06 single point, 4 runs (166 atoms): 463 to 975 s each on 16 vCPUs (AMD EPYC, Intel Xeon)."]}